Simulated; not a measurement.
{"formula": "CuRhSe2", "space_group": "R-3m", "property": "electric field gradients and quadrupole couplings", "method": {"name": "r²SCAN", "program": "dft", "known_error": "In our tests on 74 crystals, 83 quadrupole couplings of various elements lay typically 10% from the measured ones, and within 25% four times in five, though small ones can be far off."}, "notes": ["The gradients are for atoms at rest. Vzz is the tensor's principal value of largest size. A coupling is the size of eQVzz/h, for the isotope's tabulated quadrupole moment Q (Stone, IAEA, INDC(NDS)-0833, 2021).", "The remaining notes are on the crystal's structure and ground state.", "r²SCAN puts Cu's and Ag's filled d levels too high, so such a compound's gap is typically 0.6 to 1.1 eV too narrow, and can close."], "structure": {"cell": {"a": 3.723, "c": 21.084}, "sites": [["Cu", "3a", 0, 0, 0], ["Rh", "3b", 0, 0, 0.5], ["Se", "6c", 0, 0, 0.107]], "relaxed_in": "r²SCAN", "starting_structure": "a calculated one from the Alexandria database"}, "values": {"sites": {"Cu": {"Vzz_1e21_V_per_m2": -8.61, "asymmetry": 0.0, "Vzz_axis": "along c (towards a neighbouring Se)", "isotope": "63Cu", "quadrupole_coupling_size_MHz": 45.8, "highest_NQR_line_MHz": 22.9}, "Rh": {"Vzz_1e21_V_per_m2": 5.06, "asymmetry": 0.0}, "Se": {"Vzz_1e21_V_per_m2": 0.44, "asymmetry": 0.0}}}, "ground_state": {"method": "r²SCAN", "program": "dft", "energy_above_hull_meV_per_atom": 119, "magnetic_order": "none"}, "notes_on_the_results": {"notes": ["By Löwdin's projections, Cu's d orbitals hold 9.79 electrons, and dxy + dx²−y² − (dxz + dyz)/2 − dz² is +0.15, with z along the axis of Vzz. These counts move charge from anions to cations, so they compare only between sites with like neighbours, and to about 0.03 electron. A positive imbalance makes Vzz more positive, but uneven p orbitals, which aren't counted, often outweigh it."]}, "run_times": {"this_property": ["r²SCAN single point with electric field gradients (4 atoms, 500 k-points): 7 s on 4 vCPUs (Intel Xeon).", "r²SCAN single point (4 atoms, 500 k-points): 8 s on 4 vCPUs (AMD EPYC).", "Together these used 60 vCPU-seconds."]}}